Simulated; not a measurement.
{"material": "ZrO2 with uncompensated vacancies on 3.12% of the O sites, as a (111) film at 0% biaxial strain", "series": ["ZrO2 with n uncompensated anion vacancies, in a cell of 32 formula units, as a (111) film at 0% strain: the number n changes", "Fluorite oxides with 2 uncompensated anion vacancies, in a cell of 32 formula units, as a (111) film at 0% strain: the host changes", "ZrO2 with 2 uncompensated anion vacancies, in a cell of 32 formula units, as a (111) film: the strain changes"], "method": "Plane-wave PAW DFT in our DFT code, with static nuclei, in a neutral periodic cell of 32 formula units, Zr32O62. Structures were searched with the learned potential PET-MAD, which also proposed the steps, and relaxed on r²SCAN+rVV10's forces at the k-point (¼, ¼, ¼). Values in r²SCAN, PBEsol and LDA are each relaxed again in that functional, on its own lattice, and HSE06's are single points on the r²SCAN+rVV10 structures. Energies, gaps and charges are taken on four k-points that include Γ, after a search for lower electronic states, which also tries spin in the main method, and in the others if the gap is narrow. A gap is between the last filled and the first empty level there, a defect's included. The smooth cutoff is centred at 570 eV, or 510 eV in HSE06. The film is a bulk cell with no surfaces, whose plane is held at this strain from the same composition's stress-free polar phase (positive is tensile). It can stretch and shear out of that plane. The polar phase's long axis is a, its polar and spacer layers alternate along b, and its polar axis is c. Space groups are those of the pure oxides. Each phase was tested for a plateau by relaxing its atoms further, towards 0.001 eV/Å, and then its cell if they moved, and any fall of over 0.5 meV per formula unit was kept. Coordinations are Hoppe's effective ones, with their weighted bond lengths. Uncompensated vacancies were put in one at a time, and r²SCAN+rVV10 tried each on every distinct site of each stress-free phase. The search for the tetragonal phase leans against forms in which Hf and Zr lose their eighth bond, and of two searches for a sevenfold phase, one that keeps it whole is preferred to one that half collapses. Each rival phase is clamped to the same plane, in the lowest of the orientations that fit it best. The polar phase has the film's named orientation, and is listed again in its own lowest one, which is the fair match for its rivals. Lattices are in the first one's axes. The orientations that are tried follow the pure phase's shape and symmetry, so with dopants or vacancies an untried one can lie lower. The other methods keep the main one's orientations, which needn't be their lowest, as the functionals differ in how far they favour a denser one. A phase that wasn't found may last in an orientation that fits less well. Two cells' levels are lined up by the mean electrostatic potential at their O atoms. There is no vibrational, surface or interface energy.", "known_errors": ["The checks against measurements give mean differences, for r²SCAN+rVV10 unless another method is named. Our marks were set beforehand. A value's is in brackets, and changes between compositions or stresses have to be within 50% of their size, with 80% going the right way.", "The polar phase's lattice constants, against measured ones of HfO2 with Ce, Y or Zr and of ZrO2: 0.6% off on 16 values (mark 1%). This met our marks.", "The HSE06 gap, against a film of Hf0.5Zr0.5O2: 6% too high on 1 value (mark 10%). This met our marks.", "The tetragonal phase's energy over the monoclinic's at 0 K, against the heats of that change in hot HfO2 and ZrO2: 28% too high on 2 values (mark 30%); the change is 98% off. This missed our marks.", "Whether the dopants with which one lab found a high remanent polarisation (Y, La, Sr, Ba, Nd, Sm and Er) favour polar over monoclinic HfO2, at 6.25%, more than those with a low one (Al, Ga, In, Mg, Co and Ni): 42 of 42 pairs go the right way. This met our marks. The order within either group wasn't tested.", "Which way HfO2's phases move with more Y, Sr, Ba, Mg or Ce, against experiment: 5 of 6 go the right way. This met our marks. The wrong one is Mg's.", "Other dopants weren't checked, nor the effects of vacancies or strain.", "VASP's r²SCAN+rVV10 differs by 6% on 23 energies (of 36 meV per formula unit on average).", "In undoped crystals, on 33 energies (of 47 meV per formula unit on average), the differences from the RPA are 6% for r²SCAN+rVV10, 33% for r²SCAN, 13% for PBEsol, 35% for LDA and 50% for HSE06.", "A doped cell's stress-free phases are searched twice, the second time harder. So a lower form may remain.", "Another quasi-random arrangement of the dopants changed 84 energies between phases by 24% on average, and 28 meV per formula unit at most."], "doubts": ["Some of these results are doubtful; see the notes after them."], "energy_over_the_polar_phase_meV_per_formula_unit": {"monoclinic (P2₁/c)": {"r²SCAN+rVV10": 48.3, "r²SCAN": 32.7, "PBEsol": 40.9, "HSE06": 23.5, "methods_agree_on_the_sign": "yes among these, but there is no value in LDA"}, "antipolar orthorhombic (Pbca)": {"r²SCAN+rVV10": -15.4, "r²SCAN": -11.8, "PBEsol": -13.4, "LDA": -15.3, "HSE06": -9.2, "methods_agree_on_the_sign": "yes"}, "tetragonal (P4₂/nmc)": {"r²SCAN+rVV10": 19.8, "r²SCAN": 23.2, "PBEsol": 21.3, "LDA": 6.0, "HSE06": 24.2, "methods_agree_on_the_sign": "yes"}, "best-oriented polar": {"r²SCAN+rVV10": 0.0, "r²SCAN": 0.0, "PBEsol": 0.0, "LDA": 0.1, "HSE06": 0.0, "methods_agree_on_the_sign": "too close to tell"}}, "lowest_of_these": {"r²SCAN+rVV10": "antipolar", "r²SCAN": "antipolar", "PBEsol": "antipolar", "LDA": "antipolar", "HSE06": "antipolar"}, "changes": {"from": "ZrO2 with uncompensated vacancies on 3.12% of the O sites, stress-free", "the monoclinic (P2₁/c) phase's energy over that of the polar phase in the film's named orientation, in meV per formula unit": {"r²SCAN+rVV10": 74.9, "r²SCAN": 75.4, "PBEsol": 84.1, "HSE06": 77.4, "methods_agree_on_the_sign": "yes among these, but there is no value in LDA"}, "the antipolar orthorhombic (Pbca) phase's energy over that of the polar phase in the film's named orientation, in meV per formula unit": {"r²SCAN+rVV10": 0.7, "r²SCAN": 0.7, "PBEsol": 0.6, "LDA": 0.6, "HSE06": 0.9, "methods_agree_on_the_sign": "too close to tell"}, "the tetragonal (P4₂/nmc) phase's energy over that of the polar phase in the film's named orientation, in meV per formula unit": {"r²SCAN+rVV10": 1.1, "r²SCAN": 0.7, "PBEsol": 1.2, "LDA": 2.5, "HSE06": 0.9, "methods_agree_on_the_sign": "too close to tell"}, "the polar phase's gap, in eV": {"r²SCAN+rVV10": 0.0, "r²SCAN": 0.0, "PBEsol": 0.0, "LDA": -0.01, "HSE06": 0.0, "methods_agree_on_the_sign": "too close to tell"}, "the polar phase's last filled and first empty levels, in eV": {"HSE06": [0.0, 0.0]}}, "phases": {"polar orthorhombic (Pca2₁)": {"search": "PET-MAD relaxed 1 start, of which 1 kept this phase, and r²SCAN+rVV10 refined 2.", "r²SCAN+rVV10": {"a_b_c_A": [5.266, 5.062, 5.064], "volume_per_cation_site_A3": 33.75, "by_element": {"Zr": {"coordination": 6.5, "bond_A": 2.143, "bader_charge_e": 2.61}, "O": {"coordination": 3.4, "bond_A": 2.142, "bader_charge_e": -1.35}}, "mean_anion_shifts_from_fluorite_A": {"tetragonal_along_a": 0.368, "polar_along_c": 0.307, "antipolar_along_c": 0.301}, "mean_stress_in_the_plane_GPa": -0.2, "rms_shift_from_the_pure_phase_A": 0.04}, "r²SCAN": {"a_b_c_A": [5.279, 5.073, 5.08]}, "PBEsol": {"a_b_c_A": [5.252, 5.05, 5.05]}, "LDA": {"a_b_c_A": [5.21, 5.017, 5.008]}, "gap_eV": {"r²SCAN+rVV10": 1.6, "r²SCAN": 1.58, "PBEsol": 1.28, "LDA": 1.25, "HSE06": 2.22}, "lowest_sites_found": [{"what": "anion vacancy", "bonded_sites": ["Zr", "Zr", "Zr", "Zr"], "nearest_vacancy_A": 3.5}, {"what": "anion vacancy", "bonded_sites": ["Zr", "Zr", "Zr", "Zr"], "nearest_vacancy_A": 3.5}]}, "monoclinic (P2₁/c)": {"search": "PET-MAD relaxed 2 starts, of which 2 kept this phase, and r²SCAN+rVV10 refined 3.", "r²SCAN+rVV10": {"a_b_c_A": [5.095, 5.371, 5.182], "angles_deg": [85.5, 90.6, 88.5], "volume_per_cation_site_A3": 35.32, "by_element": {"Zr": {"coordination": 6.1, "bond_A": 2.133, "bader_charge_e": 2.62}, "O": {"coordination": 3.2, "bond_A": 2.136, "bader_charge_e": -1.35}}, "mean_stress_in_the_plane_GPa": 3.4}, "r²SCAN": {"a_b_c_A": [5.105, 5.405, 5.204], "angles_deg": [85.2, 90.6, 88.3]}, "PBEsol": {"a_b_c_A": [5.085, 5.372, 5.182], "angles_deg": [85.2, 90.4, 88.3]}, "gap_eV": {"r²SCAN+rVV10": 1.22, "r²SCAN": 1.19, "PBEsol": 0.88, "HSE06": 1.79}, "last_filled_and_first_empty_levels'_shifts_from_the_polar_phase_eV": {"HSE06": [0.5, 0.07]}, "lowest_sites_found": [{"what": "anion vacancy", "bonded_sites": ["Zr", "Zr", "Zr", "Zr"], "nearest_vacancy_A": 4.1}, {"what": "anion vacancy", "bonded_sites": ["Zr", "Zr", "Zr"], "nearest_vacancy_A": 4.1}]}, "antipolar orthorhombic (Pbca)": {"search": "PET-MAD relaxed 6 starts, of which 6 kept this phase, and r²SCAN+rVV10 refined 5.", "r²SCAN+rVV10": {"a_b_c_A": [5.265, 5.044, 5.065], "angles_deg": [90.2, 90.0, 90.2], "volume_per_cation_site_A3": 33.62, "by_element": {"Zr": {"coordination": 6.6, "bond_A": 2.148, "bader_charge_e": 2.61}, "O": {"coordination": 3.4, "bond_A": 2.146, "bader_charge_e": -1.35}}, "mean_stress_in_the_plane_GPa": 1.0}, "r²SCAN": {"a_b_c_A": [5.275, 5.057, 5.081], "angles_deg": [90.2, 90.1, 90.3]}, "PBEsol": {"a_b_c_A": [5.251, 5.033, 5.051], "angles_deg": [90.2, 90.0, 90.2]}, "LDA": {"a_b_c_A": [5.213, 4.998, 5.008], "angles_deg": [90.2, 90.0, 90.2]}, "gap_eV": {"r²SCAN+rVV10": 1.34, "r²SCAN": 1.33, "PBEsol": 0.99, "LDA": 0.95, "HSE06": 1.93}, "last_filled_and_first_empty_levels'_shifts_from_the_polar_phase_eV": {"HSE06": [0.14, -0.16]}, "lowest_sites_found": [{"what": "anion vacancy", "bonded_sites": ["Zr", "Zr", "Zr", "Zr"], "nearest_vacancy_A": 5.6}, {"what": "anion vacancy", "bonded_sites": ["Zr", "Zr", "Zr", "Zr"], "nearest_vacancy_A": 5.6}]}, "tetragonal (P4₂/nmc)": {"search": "PET-MAD relaxed 3 starts, of which 3 kept this phase, and r²SCAN+rVV10 refined 4.", "r²SCAN+rVV10": {"a_b_c_A": [5.205, 5.075, 5.077], "angles_deg": [89.7, 90.6, 90.6], "volume_per_cation_site_A3": 33.52, "by_element": {"Zr": {"coordination": 6.5, "bond_A": 2.154, "bader_charge_e": 2.62}, "O": {"coordination": 3.3, "bond_A": 2.154, "bader_charge_e": -1.35}}, "mean_stress_in_the_plane_GPa": 0.4, "rms_shift_from_the_pure_phase_A": 0.05, "share_of_Hf_and_Zr_with_eight_bonds_of_those_that_vacancies_allow": 1}, "r²SCAN": {"a_b_c_A": [5.223, 5.086, 5.088], "angles_deg": [89.8, 90.6, 90.5]}, "PBEsol": {"a_b_c_A": [5.181, 5.063, 5.064], "angles_deg": [89.7, 90.7, 90.7]}, "LDA": {"a_b_c_A": [5.123, 5.027, 5.027], "angles_deg": [89.7, 90.8, 90.9]}, "gap_eV": {"r²SCAN+rVV10": 1.31, "r²SCAN": 1.33, "PBEsol": 0.96, "LDA": 0.82, "HSE06": 1.91}, "last_filled_and_first_empty_levels'_shifts_from_the_polar_phase_eV": {"HSE06": [0.49, 0.17]}, "lowest_sites_found": [{"what": "anion vacancy", "bonded_sites": ["Zr", "Zr", "Zr", "Zr"], "nearest_vacancy_A": 4.4}, {"what": "anion vacancy", "bonded_sites": ["Zr", "Zr", "Zr", "Zr"], "nearest_vacancy_A": 4.4}]}, "best-oriented polar": {"search": "PET-MAD relaxed 6 starts, of which 6 kept this phase, and r²SCAN+rVV10 refined 3.", "r²SCAN+rVV10": {"a_b_c_A": [5.266, 5.064, 5.062], "volume_per_cation_site_A3": 33.75, "by_element": {"Zr": {"coordination": 6.5, "bond_A": 2.143, "bader_charge_e": 2.61}, "O": {"coordination": 3.4, "bond_A": 2.142, "bader_charge_e": -1.35}}, "mean_stress_in_the_plane_GPa": -0.2}, "r²SCAN": {"a_b_c_A": [5.28, 5.078, 5.074]}, "PBEsol": {"a_b_c_A": [5.252, 5.051, 5.049]}, "LDA": {"a_b_c_A": [5.21, 5.012, 5.013]}, "gap_eV": {"r²SCAN+rVV10": 1.6, "r²SCAN": 1.58, "PBEsol": 1.28, "LDA": 1.25, "HSE06": 2.22}, "last_filled_and_first_empty_levels'_shifts_from_the_polar_phase_eV": {"HSE06": [0.0, 0.0]}}, "non-polar orthorhombic (Pbcn)": {"not_found": "It wasn't found without stress, so it wasn't tried as a film."}}, "r²SCAN+rVV10_structure_of_the_polar_phase": {"cell_A": [[10.533, -0.003, 0.0], [-0.004, 10.123, 0.0], [-0.004, -0.003, 10.128]], "fractional_positions": {"Zr": "0.0173 0.0075 0.0026; 0.0169 0.0093 0.4983; 0.9814 0.2447 0.2523; 0.9845 0.2410 0.7507; 0.0154 0.5089 0.9990; 0.0160 0.5102 0.5010; 0.9850 0.7428 0.2494; 0.9850 0.7418 0.7510; 0.2384 0.0111 0.2474; 0.2340 0.0077 0.7489; 0.2645 0.2408 0.0004; 0.2644 0.2408 0.4953; 0.2339 0.5087 0.2501; 0.2345 0.5074 0.7496; 0.2658 0.7407 0.9996; 0.2652 0.7426 0.4996; 0.5165 0.0083 0.0004; 0.5165 0.0063 0.5010; 0.4836 0.2424 0.2515; 0.4831 0.2406 0.7488; 0.5154 0.5076 0.0000; 0.5149 0.5082 0.4999; 0.4835 0.7406 0.2486; 0.4849 0.7404 0.7509; 0.7341 0.0081 0.2506; 0.7351 0.0088 0.7506; 0.7660 0.2413 0.9997; 0.7645 0.2414 0.5017; 0.7335 0.5100 0.2501; 0.7346 0.5082 0.7504; 0.7659 0.7411 0.9997; 0.7659 0.7410 0.5009", "O": "0.1207 0.1461 0.3675; 0.1320 0.1453 0.6263; 0.1169 0.1467 0.8842; 0.0663 0.4081 0.1791; 0.1837 0.4140 0.4329; 0.0649 0.4114 0.6834; 0.1848 0.4108 0.9330; 0.1323 0.6447 0.1257; 0.1167 0.6467 0.3753; 0.1335 0.6452 0.6256; 0.1169 0.6433 0.8753; 0.0662 0.9153 0.1861; 0.1868 0.9151 0.4378; 0.0644 0.9120 0.6830; 0.1840 0.9085 0.9295; 0.3826 0.1033 0.1325; 0.3816 0.1053 0.6183; 0.3667 0.1037 0.8753; 0.3104 0.3351 0.1857; 0.4338 0.3359 0.4338; 0.3162 0.3384 0.6849; 0.4356 0.3359 0.9362; 0.3822 0.6031 0.1253; 0.3669 0.6052 0.3756; 0.3835 0.6061 0.6252; 0.3671 0.6045 0.8753; 0.3152 0.8366 0.1816; 0.4328 0.8415 0.4286; 0.3163 0.8397 0.6826; 0.4352 0.8382 0.9335; 0.6350 0.1438 0.1258; 0.6112 0.1413 0.3757; 0.6332 0.1442 0.6263; 0.6166 0.1444 0.8757; 0.5630 0.4142 0.1845; 0.6835 0.4098 0.4323; 0.5655 0.4100 0.6828; 0.6843 0.4106 0.9329; 0.6331 0.6453 0.1253; 0.6160 0.6446 0.3762; 0.6333 0.6433 0.6256; 0.6171 0.6440 0.8755; 0.5664 0.9100 0.1819; 0.6859 0.9099 0.4321; 0.5653 0.9105 0.6841; 0.6846 0.9112 0.9331; 0.8890 0.1094 0.1260; 0.8651 0.1066 0.3763; 0.8834 0.1050 0.6257; 0.8670 0.1049 0.8761; 0.8133 0.3406 0.1826; 0.9345 0.3393 0.4352; 0.8157 0.3382 0.6830; 0.9333 0.3400 0.9313; 0.8832 0.6058 0.1259; 0.8668 0.6063 0.3758; 0.8834 0.6057 0.6263; 0.8665 0.6050 0.8756; 0.8168 0.8408 0.1817; 0.9352 0.8399 0.4331; 0.8151 0.8383 0.6840; 0.9358 0.8363 0.9347"}}, "notes_on_the_results": {"doubts": ["The cell that is listed as the monoclinic phase is strongly distorted, and lies 44% of the way to the tetragonal phase.", "In LDA, the monoclinic phase relaxed to a structure nearer to the tetragonal phase. It ended 0.06 Å rms from the pure tetragonal phase, with 0 atoms over 0.7 Å from its sites, and 5% of the way to the polar phase."]}, "run_times": ["one phase's search with PET-MAD, and its r²SCAN+rVV10 relaxations in our DFT code, 5 runs (96 atoms): 53 to 155 s each on 4 vCPUs (AMD EPYC).", "r²SCAN+rVV10 single points in our DFT code with a vacancy on each distinct site, and relaxations with steps from PET-MAD, 8 runs (94 to 95 atoms): 290 to 2,438 s each on 4 vCPUs (AMD EPYC).", "tighter r²SCAN+rVV10 relaxations of the phases in our DFT code, 6 runs (94 atoms): 50 to 222 s each on 8 vCPUs (AMD EPYC, Intel Xeon).", "one phase's r²SCAN+rVV10 relaxations in our DFT code as a clamped film, with starts and steps from PET-MAD, 5 runs (94 atoms): 269 to 1,133 s each on 8 vCPUs (AMD EPYC, Intel Xeon).", "r²SCAN+rVV10 single points in our DFT code, with a search for lower electronic states and Bader charges (94 atoms): 2,870 s on 8 vCPUs (AMD EPYC 9755).", "the phases, bands and saddle relaxed again in r²SCAN, in our DFT code, with steps from PET-MAD (94 atoms): 7,916 s on 8 vCPUs (Intel Xeon).", "tighter r²SCAN relaxations of the phases in our DFT code (94 atoms): 224 s on 8 vCPUs (AMD EPYC 9755).", "r²SCAN single points in our DFT code, with a search for lower electronic states (94 atoms): 790 s on 8 vCPUs (AMD EPYC 9755).", "the phases, bands and saddle relaxed again in PBEsol, in our DFT code, with steps from PET-MAD (94 atoms): 5,539 s on 8 vCPUs (AMD EPYC).", "tighter PBEsol relaxations of the phases in our DFT code (94 atoms): 163 s on 8 vCPUs (AMD EPYC).", "PBEsol single points in our DFT code, with a search for lower electronic states (94 atoms): 147 s on 8 vCPUs (AMD EPYC).", "the phases, bands and saddle relaxed again in LDA, in our DFT code, with steps from PET-MAD (94 atoms): 7,105 s on 8 vCPUs (Intel Xeon).", "tighter LDA relaxations of the phases in our DFT code (94 atoms): 124 s on 8 vCPUs (AMD EPYC 9755).", "LDA single points in our DFT code, with a search for lower electronic states (94 atoms): 131 s on 8 vCPUs (AMD EPYC 9755).", "HSE06 single points in our DFT code, with a search for lower electronic states (94 atoms): 173 s on one H100."]}